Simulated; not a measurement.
{"formula": "BaCoIrAs2", "space_group": "I-4m2", "property": "magnetic ground state among collinear orders", "method": {"name": "r²SCAN", "program": "dft", "known_error": "On metals of V to Ni other than oxides and halides in our tests, it told rightly whether a magnet has a net moment or is an antiferromagnet in 82 of 96, made strong magnets' net moments 14% too large on average, and gave moments to 13 of 22 that have no magnetic order. Its competing phases and elements may have used any of our builds. Put on one zero, their energies agreed within 0.13 meV per atom in nine of ten, but about one magnetic run in fifty ended in another state."}, "notes": ["The moments are spins alone, and a site's is that within a sphere whose radius is about 0.4 of its atom's shortest bond.", "The values with spin–orbit coupling rest on a further run, with no atom moved and the spins started along c. All the others leave it out.", "r²SCAN puts the magnetic metals Cr, Fe and Co too low in energy beside many of their compounds, so one that has been made can seem unstable, most of all where that element is among its competing phases.", "Plain r²SCAN's moments in the antiferromagnetic metals that we tested were about right where the measured ones are large, but 1 to 2 μB too high where those are about 2 μB or less. Plain r²SCAN also gives moments, small or large, to many metals that have no magnetic order."], "caution": "Some of these results are doubtful; see the notes after them.", "structure": {"cell": {"a": 4.088, "c": 12.569}, "sites": [["Ba", "2a", 0, 0, 0], ["Co", "2c", 0, 0.5, 0.25], ["Ir", "2d", 0, 0.5, 0.75], ["As", "4e", 0, 0, 0.3506]], "relaxed_in": "r²SCAN", "starting_structure": "a calculated one from the Alexandria database"}, "values": {"magnetic_order": "antiferromagnetic", "kind_of_order_is_decided_in_this_method": true, "net_moment_μB_per_formula_unit": 0.0, "site_moments_μB": {"Co": [1.36, -1.36]}, "with_spin_orbit": {"sizes_of_spin_moments_μB": {"Co": 1.35}}, "without_it_on_the_same_k_points": {"sizes_of_spin_moments_μB": {"Co": 1.36}}, "list_of_orders": [{"order": "the ground state's order (spins opposed in all of the Co–Co pairs at 4.07 Å and half at 6.93 Å)", "energy_meV_per_magnetic_atom": -58}, {"order": "parallel spins (1.1 μB on Co)", "energy_meV_per_magnetic_atom": 0}, {"order": "spins opposed in none of the Co–Co pairs at 4.07 Å and all at 6.93 Å (1.0 μB on Co)", "energy_meV_per_magnetic_atom": 6.3}, {"order": "spins opposed in half of the Co–Co pairs at 4.07 Å and half at 6.93 Å", "energy_meV_per_magnetic_atom": 43}]}, "ground_state": {"method": "r²SCAN", "program": "dft", "energy_above_hull_meV_per_atom": 22}, "notes_on_the_results": {"notes": ["By their coarse meshes of k-points, the list's energies can be several meV off.", "Spins are opposed in all of the Co–Co pairs at 4.09 Å and in none at 5.78 Å. The spins form alternating (110) layers, 2.9 Å apart.", "This is the lowest state found from five collinear starts. The list's distances and energies, per Co, are from rougher runs with fewer k-points, on the structure relaxed from parallel spins. With the two compared states relaxed and with the full k-points, this state lies 62 meV per Co below parallel spins. The list leaves out the state without moments, which lies at +145."]}}